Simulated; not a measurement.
{"formula": "La4Al3Sn", "space_group": "Pmm2", "property": "electric field gradients and quadrupole couplings", "method": {"name": "r²SCAN", "program": "dft", "known_error": "These runs use the DFT code's usual PAW data, as the ground state did."}, "notes": ["The gradients are for atoms at rest. Vzz is the tensor's principal value of largest size. A coupling is the size of eQVzz/h, for the isotope's tabulated quadrupole moment Q (Stone, IAEA, INDC(NDS)-0833, 2021). A site's number counts its element's sites in the structure's order.", "Spin–orbit coupling is left out, which can move the gradients at and beside Sn. In our tests it moved some heavy elements' by next to nothing, and Bi's in Bi₂Se₃ by over half.", "The gradients are those of the magnetic state, whose order, uneven filling of the orbitals or slight distortion can give a site a gradient or an asymmetry that the structure's symmetry forbids. Where it makes a site's atoms differ, the largest is given. An NQR line leaves out the hyperfine field of that order, which would split it.", "The remaining notes are on the crystal's structure and ground state.", "r²SCAN can give a metal moments that are too large, or that the real one lacks, and can choose the wrong order."], "caution": "Some of these results are doubtful; see the notes after them.", "structure": {"cell": {"a": 4.378, "b": 4.719, "c": 11.853}, "sites": [["La", "1a", 0, 0, 0], ["La", "1b", 0, 0.5, 0.4948], ["La", "1c", 0.5, 0, 0.7109], ["La", "1d", 0.5, 0.5, 0.2177], ["Al", "1a", 0, 0, 0.2901], ["Al", "1b", 0, 0.5, 0.7821], ["Al", "1c", 0.5, 0, 0.4212], ["Sn", "1d", 0.5, 0.5, 0.9264]], "relaxed_in": "r²SCAN", "starting_structure": "a guess, made by putting other elements into a known structure and scaling its cell"}, "values": {"sites": {"La1": {"Vzz_1e21_V_per_m2": -1.76, "asymmetry": 0.06, "isotope": "139La", "quadrupole_coupling_size_MHz": 8.76, "highest_NQR_line_MHz": 1.88}, "La2": {"Vzz_1e21_V_per_m2": -4.59, "asymmetry": 0.12, "isotope": "139La", "quadrupole_coupling_size_MHz": 22.8, "highest_NQR_line_MHz": 4.89}, "La3": {"Vzz_1e21_V_per_m2": 0.65, "asymmetry": 0.86, "isotope": "139La", "quadrupole_coupling_size_MHz": 3.25, "highest_NQR_line_MHz": 0.641}, "La4": {"Vzz_1e21_V_per_m2": -3.1, "asymmetry": 0.93, "isotope": "139La", "quadrupole_coupling_size_MHz": 15.5, "highest_NQR_line_MHz": 3.0}, "Al1": {"Vzz_1e21_V_per_m2": -0.45, "asymmetry": 0.57, "Vzz_axis": "along b", "isotope": "27Al", "quadrupole_coupling_size_MHz": 1.58, "highest_NQR_line_MHz": 0.449}, "Al2": {"Vzz_1e21_V_per_m2": 1.5, "asymmetry": 0.84, "Vzz_axis": "along a", "isotope": "27Al", "quadrupole_coupling_size_MHz": 5.3, "highest_NQR_line_MHz": 1.44}, "Al3": {"Vzz_1e21_V_per_m2": 0.41, "asymmetry": 0.39, "Vzz_axis": "along a", "isotope": "27Al", "quadrupole_coupling_size_MHz": 1.44, "highest_NQR_line_MHz": 0.421}, "Sn": {"Vzz_1e21_V_per_m2": -7.31, "asymmetry": 0.54}}}, "ground_state": {"method": "r²SCAN", "program": "dft", "energy_above_hull_meV_per_atom": 48, "magnetic_order": "antiferromagnetic"}, "notes_on_the_results": {"notes": ["At Al1, a coarser mesh of k-points changes the gradient by 5%.", "At Al3, a coarser mesh of k-points changes the gradient by 5%.", "By Löwdin's projections in the DFT code, Al1's p orbital along the axis of Vzz holds 0.85 electrons, and the two across it 0.78 each on average; Al2's p orbital along the axis of Vzz holds 0.66 electrons, and the two across it 0.84 each on average; Al3's p orbital along the axis of Vzz holds 0.73 electrons, and the two across it 0.85 each on average. These counts move charge from anions to cations, so they compare only between sites with like neighbours, and to about 0.03 electron. In our tests an imbalance of under 0.2 electron followed the gradient poorly.", "At La1, La2, La3, La4 and Sn, a coarser mesh of k-points may change the gradient by up to a quarter, or by 0.04 × 10²¹ V/m² where it is small.", "Where the asymmetry is near 1, Vzz's sign and axis say little."]}, "run_times": {"this_property": ["r²SCAN single point with electric field gradients (16 atoms, 396 k-points, spin-polarised): 5.1 min on 16 vCPUs (Intel Xeon).", "r²SCAN single point with electric field gradients on a coarser k-mesh as a check (16 atoms, 216 k-points, spin-polarised): 7.4 min on 4 vCPUs (Intel Xeon).", "r²SCAN single point, 2 runs (16 atoms, 216 k-points, spin-polarised): 2.3 to 4.2 min each on 16 vCPUs (AMD EPYC).", "Together these used 3.6 vCPU-hours."]}}